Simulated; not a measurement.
{"material": "amorphous Si₉₀Ba₁₀ oxynitride with 55% N", "nominal_atomic_percent": {"Ba": 4.02, "N": 32.91, "O": 26.93, "Si": 36.14}, "how_its_cells_were_made": "The learned potential PET-MAD-S 1.6 cooled 6 melts of about 97 atoms (starting temperature 3700 to 4300 K) at 81 to 94 K/ps, with its pressure corrected to DFT's, to 45% of their starting temperature, and then to 300 K in a few ps. VASP, in r²SCAN+rVV10 without spin, then relaxed each glass's atoms and volume at 0 K. Springs kept the hot anions from pairing. So fast a quench leaves more disorder than a real glass has, and the composition may really crystallise or unmix.", "cell": "Number 2 of 6. One cell's values scatter about the glass's.", "atoms_in_the_cell": {"Ba": 4, "N": 32, "O": 26, "Si": 35}, "structure": {"method": "A learned potential's quench, last relaxed in r²SCAN+rVV10 by our DFT code.", "cubic_cell_side_angstrom": 10.805, "positions_angstrom": {"Ba": [[4.9, 8.15, 3.94], [6.69, 4.06, 1.59], [7.71, 3.8, 5.33], [2.89, 3.72, 8.72]], "N": [[10.06, 7.77, 9.89], [6.99, 0.77, 8.6], [0.3, 3.45, 7.92], [7.42, 9.02, 4.25], [8.12, 7.44, 0.56], [3.66, 10.66, 0.17], [1.44, 8.36, 3.68], [6.16, 4.62, 7.25], [1.68, 6.77, 8.82], [10.59, 6.27, 2.06], [5.52, 6.94, 1.12], [6.3, 9.7, 1.34], [10.29, 0.72, 6.71], [4.45, 1.27, 2.05], [10.75, 0.01, 3.82], [7.83, 6.22, 8.78], [5.85, 7.49, 7.25], [3.62, 5.63, 7.01], [3.13, 8.41, 7.09], [8.61, 10.16, 10.57], [9.74, 5.0, 10.39], [8.41, 9.13, 7.93], [2.03, 2.23, 1.06], [0.52, 9.16, 7.68], [10.67, 2.49, 4.98], [10.41, 3.42, 2.02], [6.55, 1.25, 0.42], [10.19, 9.01, 1.76], [2.27, 10.53, 5.54], [4.57, 1.74, 9.22], [3.96, 4.52, 1.48], [4.81, 10.05, 8.34]], "O": [[1.85, 3.9, 3.24], [2.42, 0.11, 8.32], [8.56, 3.67, 8.32], [1.66, 8.85, 10.15], [9.7, 9.24, 5.65], [5.49, 5.99, 4.95], [8.54, 0.4, 2.25], [3.57, 1.89, 4.36], [6.03, 2.87, 3.69], [5.76, 0.28, 4.01], [2.81, 6.91, 0.72], [6.53, 10.46, 6.31], [2.07, 2.21, 6.54], [9.64, 7.41, 3.96], [8.06, 5.34, 3.23], [0.03, 0.66, 1.15], [1.46, 4.64, 0.59], [8.29, 7.09, 6.17], [6.55, 3.56, 9.73], [8.3, 0.9, 4.83], [4.56, 1.24, 6.56], [10.36, 2.51, 10.27], [10.41, 4.92, 4.34], [2.31, 10.68, 2.69], [4.15, 7.7, 9.45], [6.56, 8.77, 9.71]], "Si": [[2.07, 9.79, 7.13], [3.77, 0.25, 9.29], [0.4, 2.31, 6.71], [5.2, 0.21, 0.96], [5.68, 0.41, 7.45], [0.17, 7.85, 2.77], [7.19, 4.58, 8.52], [0.27, 2.22, 0.89], [8.9, 6.5, 10.08], [2.67, 7.58, 10.07], [9.32, 8.67, 0.34], [5.0, 1.67, 3.59], [0.62, 8.16, 9.05], [5.27, 5.86, 6.52], [9.94, 0.92, 5.02], [2.91, 0.8, 1.5], [6.52, 8.14, 0.5], [9.86, 9.85, 7.13], [9.52, 5.86, 3.36], [7.61, 0.03, 0.98], [10.08, 10.63, 2.29], [1.52, 10.02, 3.98], [2.64, 6.83, 7.41], [7.09, 10.56, 4.79], [9.98, 3.67, 9.14], [6.18, 1.91, 9.66], [0.29, 3.58, 3.68], [3.13, 1.25, 5.76], [10.71, 4.93, 1.02], [7.55, 7.53, 7.6], [7.6, 10.0, 9.16], [8.62, 8.22, 5.02], [2.45, 3.82, 1.68], [4.15, 6.09, 1.12], [4.67, 8.42, 8.03]]}}, "density": {"method": "The volume that VASP's r²SCAN+rVV10 gave after the learned potential's quench.", "known_error": "It was 4% from the measured density (root mean square) in 45 oxide glasses and dense films.", "g_per_cm3": 3.15}, "thermal_conductivity": {"method": "Calculated by the harmonic theory of Allen and Feldman, in r²SCAN+rVV10 without spin, by our plane-wave PAW DFT code. That relaxed the cell's atoms again at its volume, to 0.003 eV/Å, and found its force constants by perturbation theory, at 500 eV and Γ. They were interpolated to 4×4×4 wavevectors, with the long-ranged forces of the Born charges. A mode's diffusivity sums its couplings to the others by the heat flux, and we gave that sum's delta function a Gaussian's standard deviation of 1.7 meV, which is four spacings of the lower half of the modes. The modes have Bose–Einstein statistics, and the structure is frozen at every temperature. Anharmonicity, the long free paths of sound waves, any electrons' heat and a film's interfaces are left out.", "known_error": "It usually reads low, and it failed its check on films. For about 55 bulk oxide glasses at room temperature, it gave a median 0.8 of the measured value, and 0.65 to 1.1 for eight in ten. About a quarter of those were measured as diffusivities, which we multiplied by our own heat capacities. For 19 oxide and nitride films the median was 0.8 too, but that range was 0.5 to 1.6, and it predicted the changes between one laboratory's films no better than assuming none. In–Zn and In–Ga–Zn oxides read 0.45 to 0.75, and no oxide of Hf or Zr could be checked. Other temperatures are nearly unchecked, and the cold values can be much lower still, as Si₃N₄'s was at 100 K.", "at_300_k_w_per_m_k": 0.907, "along_x_y_and_z_at_300_k_w_per_m_k": [1.01, 0.855, 0.854], "by_temperature_w_per_m_k": {"100 K": 0.358, "150 K": 0.556, "200 K": 0.707, "250 K": 0.82, "300 K": 0.907, "400 K": 1.03, "500 K": 1.1, "600 K": 1.15}}, "dielectric_response": {"method": "Perturbation theory in r²SCAN+rVV10 by our DFT code, on a shifted 2×2×2 mesh, with the ions' part from the harmonic modes at Γ. One soft mode can dominate that part in a cell.", "known_error": "These weren't themselves checked against measurements. In 356 oxide cells both constants were a median 2% above those of a method in VASP, whose static constant erred by about 25% against measured oxides. That one was 1.6 to 1.8 times too high for five of nine films with much La or Zr, and only 0.4 to 0.6 of the four highest measured constants, those of Nb₂O₅, SrTa₂O₆, LaLuO₃ and a bismuth borate.", "electronic_dielectric_constant": 3.27, "static_dielectric_constant": 7.51, "mean_born_charges_e": {"Ba": 2.68, "N": -2.21, "O": -1.9, "Si": 3.13}}, "run_times": ["r²SCAN+rVV10 relaxation, perturbation theory with a field and Allen–Feldman sums in our DFT code (97 atoms): 329 s on 16 vCPUs (AMD EPYC)."]}